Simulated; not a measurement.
{"formula": "BiBS3O12", "space_group": "C2/c", "property": "relaxed structure and formation energy", "method": {"name": "r²SCAN", "program": "dft", "known_error": "On oxides and halides in our tests, it missed measured formation enthalpies by 0.07 eV per atom and volumes by 1% on average. Its competing phases and elements may have used any of our builds. Put on one zero, their energies agreed within 0.13 meV per atom in nine of ten, but about one magnetic run in fifty ended in another state."}, "notes": ["The values with spin–orbit coupling rest on a further run, with no atom moved. All the others leave it out. In our tests on four compounds of Pb, formation energies lay 0.12 eV per atom below measured enthalpies on average without the coupling, and 0.03 below with it.", "The hull is built from a list of measured and predicted phases of these elements, in the same method. Most of those were relaxed by a learned potential and then loosely by DFT, which in a few left the potential's cell as it was.", "Without spin–orbit coupling, which lowers free atoms of Tl, Pb, Bi and Po, the cohesive energy is too high.", "A label such as S1 counts that element's sites, in the structure's order.", "Our list of phases has no other structure of this formula, so none was compared.", "With spin–orbit coupling a gap in r²SCAN is usually too narrow, so it needn't be nearer the real one than the gap without."], "caution": "Some of these results are doubtful; see the notes after them.", "structure": {"cell": {"a": 13.614, "b": 11.55, "c": 11.179, "beta": 93.21}, "sites": [["Bi", "8f", 0.1842, 0.0541, 0.1556], ["B", "8f", 0.0001, 0.3313, 0.5311], ["S", "8f", 0.0735, 0.1498, 0.422], ["S", "8f", 0.1266, 0.4854, 0.0778], ["S", "8f", 0.1387, 0.2008, 0.8594], ["O", "8f", 0.025, 0.1325, 0.1337], ["O", "8f", 0.037, 0.2534, 0.88], ["O", "8f", 0.041, 0.4323, 0.5977], ["O", "8f", 0.0776, 0.3672, 0.0599], ["O", "8f", 0.0786, 0.275, 0.4692], ["O", "8f", 0.0936, 0.0721, 0.5223], ["O", "8f", 0.117, 0.1079, 0.7746], ["O", "8f", 0.1506, 0.1468, 0.3367], ["O", "8f", 0.176, 0.4816, 0.4721], ["O", "8f", 0.1842, 0.4765, 0.1887], ["O", "8f", 0.1819, 0.1602, 0.9744], ["O", "8f", 0.1987, 0.2918, 0.8093]], "relaxed_in": "r²SCAN", "before_relaxation": {"source": "a calculated one from the Open Quantum Materials Database", "space_group": "C2/c", "cell": {"a": 13.416, "b": 11.41, "c": 11.006, "beta": 93.73}, "sites": [["Bi", "8f", 0.1865, 0.0559, 0.1559], ["B", "8f", 0.0036, 0.331, 0.5362], ["S", "8f", 0.0768, 0.152, 0.4231], ["S", "8f", 0.1262, 0.4805, 0.0846], ["S", "8f", 0.1357, 0.198, 0.8537], ["O", "8f", 0.0237, 0.1395, 0.1352], ["O", "8f", 0.0318, 0.2495, 0.8751], ["O", "8f", 0.0392, 0.4356, 0.6053], ["O", "8f", 0.0761, 0.362, 0.0594], ["O", "8f", 0.086, 0.2777, 0.4759], ["O", "8f", 0.0941, 0.0691, 0.5226], ["O", "8f", 0.112, 0.0992, 0.7732], ["O", "8f", 0.1567, 0.1504, 0.3388], ["O", "8f", 0.1791, 0.4814, 0.4812], ["O", "8f", 0.1813, 0.4654, 0.2005], ["O", "8f", 0.1837, 0.1632, 0.9713], ["O", "8f", 0.1931, 0.2893, 0.7958]]}}, "values": {"formation_energy_eV_per_atom": -1.553, "energy_above_hull_meV_per_atom": 0, "cohesive_energy_eV_per_atom": 4.58, "band_gap_eV": 5.11, "gap_is_direct": true, "least_direct_gap_eV": 5.11, "density_g_per_cm3": 3.84, "volume_Å3_per_atom": 12.91, "magnetic_order": "none", "formation_energy_with_spin_orbit_eV_per_atom": -1.516, "band_gap_with_spin_orbit_eV": 3.9, "least_direct_gap_with_spin_orbit_eV": 3.92, "dimensions_of_bonding": 3, "is_polar": false, "nearest_neighbours_Å": {"S–O": 1.43, "B–O": 1.45, "Bi–O": 2.35}, "neighbours": {"Bi": "8 O at 2.35 to 2.59 Å", "B": "4 O (1 at 1.45, 1 at 1.46 and 2 at 1.48 Å)", "S1, S2 and S3": "4 O at 1.43 to 1.54 Å", "O1, O6, O7, O8, O9, O10, O11 and O12": "1 S at 1.43 to 1.46 Å and 1 Bi at 2.35 to 2.59 Å (S–O–Bi 139 to 159°)", "O2, O3, O4 and O5": "1 B at 1.45 to 1.48 Å and 1 S at 1.53 to 1.54 Å (B–O–S 124 to 134°)"}, "lowest_mixture_of_other_formulas": [{"formula": "B2S2O9", "space_group": "C2", "share_of_atoms": 0.382, "formation_energy_eV_per_atom": -1.733, "structure_is_from": "the Materials Project"}, {"formula": "Bi2(SO4)3", "space_group": "C2/c", "share_of_atoms": 0.333, "formation_energy_eV_per_atom": -1.469, "structure_is_from": "the Materials Project"}, {"formula": "Bi2S6O21", "space_group": "P-1", "share_of_atoms": 0.284, "formation_energy_eV_per_atom": -1.36, "structure_is_from": "the Materials Project"}], "energy_above_that_mixture_meV_per_atom": -14}, "notes_on_the_results": {"notes": ["DFT reaches this structure both by itself and after a learned potential has taken the relaxation's first steps. No distortion of lower symmetry was looked for, except any that an order of spins or orbitals brings, so the crystal may be unstable against one.", "Its formula gives only the ratio of its atoms. Judged by their distances, some form B2S6O24 groups.", "Through its 8 O, Bi shares corners with 8 S. Through its 4 O, B shares corners with 4 S. Through their 4 O, S1 and S3 each share corners with 3 Bi and 1 B. Through its 4 O, S2 shares corners with 2 Bi and 2 B.", "The formation energy is relative to rhombohedral Bi, α-rhombohedral B, orthorhombic S₈ and O₂ molecules.", "The relaxed crystal is itself among the listed phases, one from OQMD.", "No moments survive from a start with parallel spins.", "The band gap is direct, at the zone-boundary point k = (0.5, 0.5, 0). Here k is in the reciprocal axes of the conventional cell.", "Its band edges weren't searched for again with spin–orbit coupling, so its gap with that may be too wide.", "Without spin–orbit coupling, a wide gap in r²SCAN of an oxide of Bi is typically within about 10% of the measured edge of absorption."]}, "run_times": {"relaxation_and_ground_state": ["The learned potential PET-MAD, first guess at the structure, which DFT may not use (68 atoms): 18 s on 4 vCPUs (Intel Xeon).", "r²SCAN single point, 4 runs (68 atoms): from 11 s (8 k-points) to 24 s (50 k-points) on 16 vCPUs (AMD EPYC), summing to 74 s.", "r²SCAN relaxation, 2 runs (68 atoms): 13 s (8 k-points, 6 steps) and 27 s (16 k-points, 7 steps) on 16 vCPUs (AMD EPYC).", "r²SCAN single point with band energies, 2 runs (68 atoms, 16 k-points): 26 s (bands at 32 k-points) and 37 s (bands at 43 k-points) on 16 vCPUs (AMD EPYC).", "r²SCAN+SOC single point with band energies (68 atoms, 8 k-points, bands at 10 k-points): 48 s on 16 vCPUs (AMD EPYC).", "Together these used 61 vCPU-minutes."]}}